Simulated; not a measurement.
{"film": "amorphous SiOCN with 11% H", "guest": "Mg", "method": "Plane-wave PAW DFT in our DFT code, at Γ, in fixed periodic cells with one added atom of the guest. Many starts were proposed by a learned potential, and r²SCAN found every structure here, with a cutoff of 330 eV, coarse grids and a held total spin. Energies are single points at those structures, with a free spin and the program's search for lower electronic states, in r²SCAN, r²SCAN+rVV10 and PBEsol at 570 eV, and in HSE06 and DD-PBE0 at 510 eV. (The cutoffs are smooth, and the program's warnings quote their upper ends, 10% higher.) Another method may prefer another site, spin or path than r²SCAN's. DD-PBE0 is PBE0 with 1/ε∞ of exact exchange, here 0.36. A full shell with a wide gap was tested for a magnetic state only in r²SCAN. There is no spin–orbit coupling, and no thermal or zero-point term. A cell's highest filled and lowest empty Kohn–Sham levels are given where they lie at the guest, shifted for its images, which can put them outside the gap.", "cells": "The film is modelled by 5 periodic cells, with no surface, which were chosen from 12 for a low energy and a wide gap. Each was built from chosen groups, with no dangling bond, by Wooten, Winer and Weaire's bond switching on our own rough springs, at a chosen 2.25 g/cm³, so its chemistry is assumed, and a deposited film has more defects. The learned potential PET-MAD-S 1.6 then relaxed each, with or without a brief anneal, and kept whichever of 40 or more local disturbances lowered it, and r²SCAN+rVV10 relaxed it to zero stress. This record uses 3 of them.", "check_against_measurements": "We found no measured energy of solution or charge level to check these against. Ten ions' bonds in silica, two silicate glasses and As₂Se₃ were a mean of 3.7% from those in X-ray absorption, and mostly too long, which missed our mark of 3%. The measured ions have compensating charges nearby, which these lack, and six are in a glass of another composition.", "known_errors": "Cells scatter by a median 0.14 eV, and in 10 trials another seed's first search moved the stablest energy by a mean of 0.15 eV (each about 6% of a typical one), and at worst by 0.65 eV. In cells four times as large, 9 energies at charge +1 moved by a mean of 0.02 eV (about 1%), 16 at +2 by 0.10 eV (2%), and 10 at higher charges by 0.25 eV (5%), and at worst by 0.53 eV. About a tenth of charged sites have a potential that is centred away from the guest, and can be further off. VASP's r²SCAN, at the same structures, differed from 21 energies of solution by a mean of 0.04 eV (1.5%). A search twice as hard found a site over 0.1 eV lower for 16 of 81 charges, and ended that much higher for 3. Real films have rarer and deeper sites, and other defects, than a few small cells do, and their density may differ.", "film_alone": {"atoms_in_a_cell": {"Si": 40, "O": 40, "N": 18, "C": 10, "H": 14}, "density_g_per_cm3": 2.35, "r²SCAN_permittivity_at_Γ_as_a_median_of_three_cells": {"static": 4.79, "optical": 2.75}, "gap_at_Γ_eV": {"r²SCAN": 4.75, "r²SCAN+rVV10": 4.66, "PBEsol": 4.15, "HSE06": 5.63, "DD-PBE0": 7.36}}, "definitions": "An energy of solution is that of moving one atom from its own crystal (hcp Mg, relaxed in each semilocal method on a dense mesh), or from the vacuum, to the lowest site found in a cell. Any electrons go to or from the middle of that method's gap. A real contact sets another Fermi level, and each eV higher adds the charge × 1 eV, so a negative energy needn't mean that the metal dissolves. A charge is the whole cell's, and needn't be the guest's oxidation state. Its images are corrected by Kumagai and Oba's scheme. Charges from 0 to +2 were tried. A learned potential relaxed over 100 starts in a cell, in its voids and its bonds, and at each charge r²SCAN relaxed the lowest few and some others. In cell 1 r²SCAN also started from low sites found there for Cd. The guest replaces no atom, so a slow reaction with the film could end lower. A charge has values only if r²SCAN leaves no loose electron, hole or spin in the film in at least half of the cells, though the film's own bonds may take up or give a pair of electrons. A level under 0 or over the gap lies in a band. Two of the film's atoms count as bonded up to 0.33 Å over their covalent radii's sum, unless both are Si, Ge, B or P and they share two or more N, O or C neighbours. A bond is listed as broken or made only if their distance also changes by over 0.5 Å, and a metal's contacts with metals, Si or Ge aren't listed.", "stablest_charge_at_mid-gap": {"r²SCAN": "0", "r²SCAN+rVV10": "0", "PBEsol": "0", "HSE06": "0", "DD-PBE0": "0"}, "its_mean_energy_of_solution_eV": {"from_its_crystal": {"r²SCAN": -0.26, "r²SCAN+rVV10": -0.38, "PBEsol": -0.07}, "from_the_free_atom": {"r²SCAN": -1.97, "r²SCAN+rVV10": -2.19, "PBEsol": -1.79, "HSE06": -1.53, "DD-PBE0": -1.58}}, "mean_charge_levels_over_the_valence_edge_eV": {"r²SCAN": {"+2/0": 1.94}, "r²SCAN+rVV10": {"+2/0": 1.93}, "PBEsol": {"+2/0": 1.78}, "HSE06": {"+2/0": 2.64}, "DD-PBE0": {"+2/0": 3.6}}, "methods_agree_on": {"the_stablest_charge": true, "the_sign_from_its_crystal": true, "the_sign_from_the_free_atom": true}, "by_charge": {"0": {"mean_from_its_crystal_eV": {"r²SCAN": -0.26, "r²SCAN+rVV10": -0.38, "PBEsol": -0.07}, "mean_from_the_free_atom_eV": {"r²SCAN": -1.97, "r²SCAN+rVV10": -2.19, "PBEsol": -1.79, "HSE06": -1.53, "DD-PBE0": -1.58}, "r²SCAN_lowest_sites": {"cell 1": {"from_its_crystal_eV": 0.04, "film's_bonds_changed": {"broken": {"N–H": 1}}, "neighbours_Å": "H 1.74, O 2.05, N 2.06, O 2.23", "guest's_Bader_charge_e": 1.7, "cell's_moment_μB": 0, "highest_filled_level": {"over_the_film's_valence_edge_eV": 0.69, "share_on_the_guest": 0.07}, "atoms_within_3.6_Å_of_the_guest_xyz": "H 0.98 -0.11 -1.43; O -1.72 0.96 -0.56; N 0.60 0.97 1.72; O -1.64 -1.44 -0.44; H 1.23 1.67 -1.22; H 1.96 -1.52 0.14; N 1.07 2.52 -0.64; Si -2.70 -0.27 -0.97; Si 1.42 2.34 1.09; H 0.86 -2.85 -0.19; Si -0.34 0.68 3.11; C 1.93 -2.60 -0.05; Si -2.28 2.52 -0.50; O -1.95 0.98 2.77"}, "cell 2": {"from_its_crystal_eV": -0.1, "film's_bonds_changed": {"broken": {"N–H": 1}}, "neighbours_Å": "H 1.75, N 2.02, N 2.25, O 2.47", "guest's_Bader_charge_e": 1.69, "cell's_moment_μB": 0, "highest_filled_level": {"over_the_film's_valence_edge_eV": 0.26, "share_on_the_guest": 0.08}, "atoms_within_3.6_Å_of_the_guest_xyz": "H -0.08 1.38 -1.07; N -0.33 -1.86 -0.74; N 1.36 0.73 1.63; O 0.74 -1.80 1.52; H 2.16 1.25 1.28; O -1.09 0.91 2.54; Si 0.32 -2.92 0.40; H 1.60 1.49 -2.02; Si 1.74 -0.86 2.32; Si 0.32 1.72 2.65; Si -1.28 -2.09 -2.08"}, "cell 3": {"from_its_crystal_eV": -0.71, "film's_bonds_changed": {"broken": {"Si–C": 1, "Si–O": 1, "N–H": 1, "C–H": 1}, "made": {"Si–O": 1, "C–H": 2}}, "neighbours_Å": "O 1.99, N 2.15, O 2.32, N 2.34, O 2.44, N 2.51", "guest's_Bader_charge_e": 1.75, "cell's_moment_μB": 0, "highest_filled_level": {"over_the_film's_valence_edge_eV": 2.29, "share_on_the_guest": 0.01}, "atoms_within_3.6_Å_of_the_guest_xyz": "O 1.07 -1.49 -0.77; N 2.01 0.29 0.69; O -0.51 -0.76 2.13; N -0.69 0.89 -2.05; O -2.10 -1.22 -0.22; N -1.44 1.61 1.27; H 0.14 1.48 -2.08; Si 2.49 -1.37 0.40; Si -1.64 0.35 2.48; Si 2.07 1.10 2.12; O 1.01 2.35 1.91; N 1.57 -2.26 1.77; Si 0.83 -1.31 2.93; Si 0.96 -2.41 -2.09; Si -0.40 3.01 1.63; Si -1.85 -2.86 -0.65; Si -0.59 -0.24 -3.47; Si -3.48 -0.63 0.61"}}}, "+1": {"mean_from_its_crystal_eV": {"r²SCAN": 0.25, "r²SCAN+rVV10": 0.08, "PBEsol": 0.38}, "mean_from_the_free_atom_eV": {"r²SCAN": -1.46, "r²SCAN+rVV10": -1.74, "PBEsol": -1.33, "HSE06": -1.22, "DD-PBE0": -1.4}, "r²SCAN_lowest_sites": {"cell 1": {"from_its_crystal_eV": 1.03, "charge_correction_in_that_eV": 0.36, "film's_bonds_changed": "none", "neighbours_Å": "O 2.08, O 2.14, O 2.23", "guest's_Bader_charge_e": 1.1, "cell's_moment_μB": 1.0, "guest's_Hirshfeld_moment_μB": 0.61, "highest_filled_level": {"over_the_film's_valence_edge_eV": 1.97, "share_on_the_guest": 0.57}, "atoms_within_3.6_Å_of_the_guest_xyz": "O 0.30 2.04 -0.23; O 0.27 0.57 2.04; O -1.73 0.97 -1.02; Si -1.10 2.50 -0.98; H -2.19 -2.11 0.90; H -0.81 -3.11 0.40; O 2.41 1.89 1.08; Si 1.81 1.20 2.44; O 3.14 -0.14 -1.20; Si -0.57 -0.07 3.34; Si 1.54 3.05 0.28; Si -3.31 0.46 -1.06; C -1.59 -2.99 1.16"}, "cell 2": {"from_its_crystal_eV": 0.43, "charge_correction_in_that_eV": 0.36, "film's_bonds_changed": {"broken": {"Si–N": 1}}, "neighbours_Å": "O 2.08, N 2.08, O 2.15, O 2.16", "guest's_Bader_charge_e": 1.77, "cell's_moment_μB": 1.0, "guest's_Hirshfeld_moment_μB": 0.01, "atoms_within_3.6_Å_of_the_guest_xyz": "O 0.87 -0.95 1.63; N 1.82 0.00 -1.01; O -1.11 1.58 -0.95; O -1.83 0.01 1.14; O 1.33 -2.51 -0.27; O 1.42 2.50 -0.44; Si 1.90 1.54 -1.71; Si 2.15 -1.62 -1.39; Si 1.45 0.18 2.71; Si -1.63 1.04 2.51; Si 1.46 -2.49 1.35; N -1.15 2.47 1.68; Si -1.89 2.60 0.14; N 2.46 1.24 1.76; Si -0.82 1.85 -2.59; Si -3.35 0.12 0.34; O 0.76 1.80 -2.86; O -1.50 0.52 -3.14; O -3.30 -0.56 -1.11"}, "cell 3": {"from_its_crystal_eV": -0.72, "charge_correction_in_that_eV": 0.3, "film's_bonds_changed": {"broken": {"Si–C": 1, "Si–O": 1, "N–H": 1, "C–H": 1}, "made": {"Si–O": 1, "C–H": 2}}, "neighbours_Å": "O 2.10, N 2.25, N 2.31, O 2.34, O 2.36, N 2.42", "guest's_Bader_charge_e": 1.76, "cell's_moment_μB": 1.0, "guest's_Hirshfeld_moment_μB": 0.01, "highest_filled_level": {"over_the_film's_valence_edge_eV": 0.43, "share_on_the_guest": 0.01}, "lowest_empty_level": {"over_the_film's_valence_edge_eV": 2.8, "share_on_the_guest": 0.02}, "atoms_within_3.6_Å_of_the_guest_xyz": "O 1.21 -1.55 -0.72; N -0.57 0.84 -2.01; N 2.17 0.25 0.74; O -0.38 -0.80 2.17; O -1.98 -1.27 -0.18; N -1.32 1.54 1.30; H 0.25 1.44 -2.06; Si 2.38 -1.40 0.51; Si -1.53 0.30 2.52; O 1.11 2.27 1.91; Si 2.20 1.06 2.18; N 1.69 -2.30 1.84; Si -0.29 2.95 1.66; Si 1.07 -2.49 -2.07; Si 0.93 -1.34 3.01; Si -1.75 -2.92 -0.61; Si -0.48 -0.30 -3.43; Si -3.37 -0.69 0.65; Si -1.99 2.02 -2.08"}}}, "+2": {"mean_from_its_crystal_eV": {"r²SCAN": 0.6, "r²SCAN+rVV10": 0.41, "PBEsol": 0.53}, "mean_from_the_free_atom_eV": {"r²SCAN": -1.11, "r²SCAN+rVV10": -1.4, "PBEsol": -1.19, "HSE06": -1.17, "DD-PBE0": -1.43}, "r²SCAN_lowest_sites": {"cell 1": {"from_its_crystal_eV": 0.7, "charge_correction_in_that_eV": 1.33, "film's_bonds_changed": "none", "neighbours_Å": "O 2.08, O 2.10, O 2.14, O 2.18, O 2.34", "guest's_Bader_charge_e": 1.79, "cell's_moment_μB": 0, "atoms_within_3.6_Å_of_the_guest_xyz": "O -1.12 -0.23 1.74; O -1.77 -1.01 -0.53; O 1.76 1.06 -0.57; O 0.86 -2.00 -0.07; O -0.52 1.99 -1.11; Si -2.57 -0.76 0.92; Si 1.02 2.07 -1.71; Si 2.56 -2.01 0.12; Si -0.20 -3.30 0.25; O -1.49 2.82 1.01; O -0.60 -1.82 -2.77; Si -1.88 -2.13 -1.82; Si -0.44 -0.64 3.31; O -1.05 -2.99 1.58; N 2.89 -1.33 1.65"}, "cell 2": {"from_its_crystal_eV": 0.74, "charge_correction_in_that_eV": 1.31, "film's_bonds_changed": "none", "neighbours_Å": "O 2.08, N 2.14, O 2.17, N 2.24, O 2.35", "guest's_Bader_charge_e": 1.77, "cell's_moment_μB": 0, "atoms_within_3.6_Å_of_the_guest_xyz": "O 1.79 0.86 -0.63; N 0.48 -1.92 -0.82; O -1.27 -1.41 1.06; N 0.63 -0.15 2.15; O -0.22 1.44 -1.84; H 0.38 -1.95 -1.83; Si -0.86 -2.68 0.04; Si 1.37 1.15 -2.19; Si -0.72 -1.19 2.62; Si 0.56 1.51 2.65; Si 2.68 1.58 0.57; N 1.53 2.44 1.55; O 1.48 -0.28 -2.92; Si 2.23 -0.95 2.26; Si 1.98 -2.66 -0.24; N 1.80 -2.44 1.46; O -2.57 1.89 -1.09; O -0.99 2.03 2.53; O -2.04 -2.72 -1.03; Si -1.61 2.19 -2.35"}, "cell 3": {"from_its_crystal_eV": 0.38, "charge_correction_in_that_eV": 1.35, "film's_bonds_changed": "none", "neighbours_Å": "O 2.04, O 2.06, O 2.10, O 2.15, N 2.44", "guest's_Bader_charge_e": 1.77, "cell's_moment_μB": 0, "atoms_within_3.6_Å_of_the_guest_xyz": "O -1.49 -1.29 -0.53; O 0.72 -0.55 1.86; O 1.48 1.38 0.54; O -1.83 1.05 -0.39; N 1.51 -0.83 -1.74; Si 1.81 0.71 2.06; Si -2.61 -0.22 -1.21; Si -0.96 -2.54 -1.48; Si 1.74 2.47 -0.76; C -0.01 2.90 -1.37; Si 2.09 -2.34 -1.02; Si -1.80 2.69 -0.78; Si 0.55 -2.00 2.74; O -0.77 -1.75 -2.87; O -0.33 -2.97 1.77; H -0.02 2.53 -2.40; C 0.56 -3.38 -0.88; O 2.69 -2.30 0.45"}}}}, "doubts": ["Some of these results are doubtful; see the notes after them."], "notes_on_the_results": {"doubts": ["No lower charge than the stablest was tried.", "At charge 0 in cell 3, the film ends 0.57 eV lower in r²SCAN once the guest is taken out again, and that gain isn't counted.", "At charge +1 in cell 2, in r²SCAN, r²SCAN+rVV10, PBEsol, HSE06 and DD-PBE0, much of the spin lies in the film, away from the guest.", "At charge +1 in cell 3, the film ends 0.57 eV lower in r²SCAN once the guest is taken out again, and that gain isn't counted."]}, "run_times": ["the guest's starting places, by geometry alone, 3 runs: 13 to 15 s each on 4 vCPUs (Intel Xeon).", "relaxations with a learned potential, and not DFT, 18 runs (123 atoms): 5 to 33 s each on one shared H100.", "relaxations at each charge, in r²SCAN at the searches' cutoff, in our DFT code, 3 runs (123 atoms): 858 to 1,470 s each on 8 vCPUs (AMD EPYC, Intel Xeon).", "relaxations at each charge, in r²SCAN at the searches' cutoff, in our DFT code, 4 runs (123 atoms): 35 to 171 s each on 4 vCPUs (AMD EPYC 9755).", "single points in r²SCAN, then r²SCAN+rVV10, then PBEsol, with the search for lower states, in our DFT code, 12 runs (122 to 123 atoms): 45 to 339 s each on 8 vCPUs (AMD EPYC, AMD EPYC 9755, Intel Xeon).", "single points in HSE06, then DD-PBE0, with the search for lower states, in our DFT code, 3 runs (122 atoms): 16 to 19 s each on one H200.", "relaxations of the film with the guest taken out, in r²SCAN at the searches' cutoff, in our DFT code, 3 runs (122 atoms): 144 to 508 s each on 4 vCPUs (AMD EPYC 9755, Intel Xeon).", "single points in HSE06, then DD-PBE0, with the search for lower states, in our DFT code, 9 runs (123 atoms): 15 to 29 s each on one H100.", "single points in r²SCAN, with the search for lower states, in our DFT code (122 atoms): 75 s on 8 vCPUs (AMD EPYC 9755).", "the free atom in r²SCAN, in our DFT code (1 atoms): 39 s on 8 vCPUs (AMD EPYC).", "the free atom in r²SCAN+rVV10, in our DFT code (1 atoms): 51 s on 8 vCPUs (AMD EPYC).", "the free atom in PBEsol, in our DFT code (1 atoms): 7 s on 8 vCPUs (AMD EPYC).", "the free atom in HSE06, in our DFT code (1 atoms): 27 s on 8 vCPUs (AMD EPYC).", "the free atom in DD-PBE0, in our DFT code (1 atoms): 27 s on 8 vCPUs (AMD EPYC).", "the guest's own crystal, relaxed in r²SCAN, in our DFT code (2 atoms): 18 s on 8 vCPUs (AMD EPYC).", "the guest's own crystal, relaxed in r²SCAN+rVV10, in our DFT code (2 atoms): 13 s on 8 vCPUs (AMD EPYC).", "the guest's own crystal, relaxed in PBEsol, in our DFT code (2 atoms): 9 s on 8 vCPUs (AMD EPYC)."]}